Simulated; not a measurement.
{"formula": "CdVF6", "space_group": "P-1", "property": "band gap", "method": {"name": "HSE06, without phonons or spin–orbit coupling", "program": "dft", "known_error": "In our tests on 44 magnetic insulators of 3d metals, HSE06 missed the measured gap, mostly an edge of absorption, by 0.7 eV on average, and was usually too wide."}, "notes": ["The least direct gap is taken within one spin.", "Excitations within a partly filled d shell can absorb light far below this gap.", "Coordinates of k are in the reciprocal axes of the conventional cell.", "The remaining notes are on the crystal's structure and ground state.", "The crystal's structure is within 0.1 Å of space group R-3.", "r²SCAN+U can choose the wrong magnetic order, or give one to a crystal that really has none.", "A U can give moments to a compound with one d electron that really has none, as it does the metal SrVO₃, and VO₂, whose ions really pair.", "With a U, an order of the d orbitals can distort a crystal far more than it really does."], "caution": "The crystal's structure or ground state is in some doubt; see the notes after the results.", "structure": {"cell": {"a": 5.131, "b": 5.152, "c": 5.615, "alpha": 62.72, "beta": 63.32, "gamma": 60.47}, "sites": [["Cd", "1a", 0, 0, 0], ["V", "1h", 0.5, 0.5, 0.5], ["F", "2i", 0.139, 0.417, 0.7216], ["F", "2i", 0.2793, 0.8667, 0.2703], ["F", "2i", 0.4103, 0.7157, 0.7288]], "relaxed_in": "r²SCAN+U (U = 1 eV on V)", "starting_structure": "a calculated one, made by putting other elements into a structure from the Materials Project or the Crystallography Open Database and relaxing it with the learned potential PET-OMat"}, "values": {"band_gap_eV": 3.24, "gap_type": "indirect", "valence_top_at": "Γ", "conduction_bottom_at": "zone-boundary point k = (0.5, 0.5, 0)", "least_direct_gap_eV": 3.31, "least_direct_gap_at": "zone-boundary point k = (0.5, 0.5, 0)", "sizes_of_the_largest_moments_within_atomic_spheres_μB": {"V": 0.78}}, "ground_state": {"method": "r²SCAN+U", "program": "dft", "energy_above_hull_meV_per_atom": 0, "band_gap_eV": 1.35, "magnetic_order": "ferromagnetic", "kind_of_order_is_decided_in_this_method": false}, "notes_on_the_results": {"notes": ["Both edges belong to the majority spin.", "The remaining notes are on the crystal's structure and ground state.", "The crystal's relaxation began in space group R-3 with 8 atoms in the primitive cell, and didn't keep that symmetry.", "The magnetic order is undecided, since the lowest states are too close to rank with confidence.", "The gap depends on the order: in r²SCAN+U and on the same k-points, another state, with opposed spins and no net moment, has a gap that is 0.12 eV wider."]}, "run_times": {"this_property": ["HSE06 single point with band energies (8 atoms, 4×4×4 k-mesh, bands at 1 k-point, spin-polarised): 25 s on 16 vCPUs (AMD EPYC)."]}}